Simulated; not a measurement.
{"property": "binding energies and charge levels of a defect pair", "host": "crystalline InGaZnO₄, with Ga and Zn ordered in rows", "formula": "InGaZnO4", "space_group": "P2/m", "defect": "Mg on a site of Zn next to N on a site of O", "symbol": "Mg_Zn–N_O", "method": "The defects' values and the gaps are calculated by DFT, and not measured. The main ones are the hybrid HSE06's, with PBE0's and r²SCAN's beside them where those were obtained. The program is the DFT code, a plane-wave PAW code, at 420 eV, with one mean-value k-point in each supercell. In every functional the cell is held at r²SCAN's lattice, and the host's sites and the distances between them are r²SCAN's. At each charge r²SCAN relaxed many starts in the small cell (sites, bonds made or broken, spins and random moves), and the best of those in the main cell. HSE06 then relaxed the best few at the charges that might be stable, with further starts where a carrier might settle on one atom. PBE0, whose gap is wider, relaxed HSE06's lowest states again. Charged cells have Kumagai and Oba's correction (Phys. Rev. B 89, 195205), by our own code, with the static permittivity. Band edges are the perfect crystal's in the same functional, a hybrid's from a coarse mesh plus r²SCAN's change to a fine one, and they aren't shifted to the measured gap. As a check of the size, r²SCAN's lowest structures were relaxed again in the large cell. There is no spin–orbit coupling, dispersion term or vibrational energy. Each run's spin is collinear and fixed. Open shells with no net spin were tried only on dangling bonds in a covalent crystal, or where some moments had turned over by themselves. Holes on separate anions were mostly tried only with parallel spins, so their net spin is undecided.", "known_error": "Against 60 measured levels of pairs, most of them in Si and none a deep one in an oxide, this method's HSE06 missed by 0.09 eV on average and by at most 0.42, so close levels or spins may be in the wrong order, and 14 of the 60 came out metastable or at or beyond a band's edge. Against 18 measured binding energies HSE06 missed by 0.21 eV on average and by at most 0.74, nearly always binding too strongly. Other functionals' values weren't checked against measurements. Levels in wide-gap oxides and nitrides are probably less sure, since they move with the share of exact exchange. The large cell moved about 95% of r²SCAN's levels and bindings by 0.09 eV or less, though it tends to move a layered host's further. Searching 61 defects again, with three times the random moves, found a lower state in HSE06 for 5 of them, by 0.2 to 0.5 eV, and at 7 of 183 stable charges.", "definitions": "The two parts are nearest neighbours of their kinds of site, except where an atom has left its site and joins them, and an interstitial lies beside its partner or on an atom beside it. A binding energy is the separate parts' energy less the pair's, so it's positive where they attract. At a fixed charge the parts share it in the cheapest way that their counted states allow, which may leave a hole (h⁺) or an electron (e⁻) to the crystal. At a given Fermi level each has its own stable charge, and electrons come and go at that level. A neutral defect is the lowest of its neutral state and its charged ones with their carriers given to the crystal, at the band's edge or self-trapped. Each charge has the lowest sites, shape and spin that were found for it, so a level may join states on unlike sites. Levels are thermodynamic. Stable charges, structures and unlabelled values are HSE06's. A level at or just beyond an edge is of a localised state, and may lie inside the real gap, above all where HSE06's is too narrow. Another functional's values are for the same charges, from its own valence band, and may lie outside its own gap. They're left out where no such state was obtained in it, or its lowest isn't counted. A state isn't counted if a carrier has over 30% of its weight spread on the far half of the atoms, so shallow, hydrogen-like levels are missing, and such a donor or acceptor shows as charged across the gap. Nor is one in which the host breaks down at an extreme charge, by joining its anions with more holes than the parts bring or by further atoms leaving their sites, though most that have a milder charge's shape do count, as do most pairs with v_O at +2. Such states weren't searched in full. A state's energy is its cell's less the perfect cell's, with its electrons exchanged at the valence band's top and no reservoir for its atoms. Its nearest atoms are in Å from its middle. An atom's moment is the spin in its share of the cell, which can be a neighbour's dangling bond's. A small v is a vacancy.", "notes_with_values_in_HSE06_unless_they_name_another_method": ["Some of these results are doubtful; see the notes after them."], "band_gap_eV": {"HSE06": 2.98, "PBE0": 3.68, "r2SCAN": 1.78}, "binding_energies": {"at_fixed_charge": [{"reaction": "Mg_Zn(0) + N_O(+5) → Mg_Zn–N_O(+5)", "binding_eV": {"HSE06": -0.55, "PBE0": -0.55, "r2SCAN": -0.79, "r2SCAN_in_the_large_cell": -0.55}}, {"reaction": "Mg_Zn(0) + N_O(+4) → Mg_Zn–N_O(+4)", "binding_eV": {"HSE06": -0.67, "PBE0": -0.67, "r2SCAN": -0.7, "r2SCAN_in_the_large_cell": -0.53}}, {"reaction": "Mg_Zn(0) + N_O(0) → Mg_Zn–N_O(0)", "binding_eV": {"HSE06": -0.16, "PBE0": -0.16, "r2SCAN": -0.19, "r2SCAN_in_the_large_cell": -0.19}}, {"reaction": "Mg_Zn(0) + N_O(-1) → Mg_Zn–N_O(-1)", "binding_eV": {"HSE06": -0.08, "PBE0": -0.08, "r2SCAN": -0.09, "r2SCAN_in_the_large_cell": -0.09}}], "by_fermi_level_in_HSE06": [{"fermi_level": "the valence band's top", "reaction": "Mg_Zn(0) + N_O(+5) → Mg_Zn–N_O(+5)", "binding_eV": {"HSE06": -0.55}}, {"fermi_level": "mid-gap", "reaction": "Mg_Zn(0) + N_O(0) → Mg_Zn–N_O(0)", "binding_eV": {"HSE06": -0.16}}, {"fermi_level": "the conduction band's bottom", "reaction": "Mg_Zn(0) + N_O(-1) → Mg_Zn–N_O(-1)", "binding_eV": {"HSE06": -0.08}}], "between_neutral_defects_in_HSE06": {"binding_eV": {"HSE06": -0.16}, "with_their_carriers_in_the_crystal": []}, "further_apart_in_r2SCAN": {"charge": -1, "about": "Some pairings beyond nearest neighbours, on the nearest pair's kinds of site, each relaxed once at its spin, with no search. A negative energy means that it's bound more strongly.", "pairings": [{"sites_apart_Å": 3.79, "energy_above_the_nearest_pair_eV": {"r2SCAN": -0.09}}, {"sites_apart_Å": 3.85, "energy_above_the_nearest_pair_eV": {"r2SCAN": -0.1}}, {"sites_apart_Å": 4.04, "energy_above_the_nearest_pair_eV": {"r2SCAN": -0.11}}, {"sites_apart_Å": 5.02, "energy_above_the_nearest_pair_eV": {"r2SCAN": -0.1}}]}}, "stable_charges_in_HSE06": [5, 4, 0, -1], "charge_transition_levels": [{"transition": "(+5/+4)", "above_valence_band_eV": {"HSE06": 0.31, "PBE0": 0.69, "r2SCAN": -0.83, "r2SCAN_in_the_large_cell": -0.79}, "below_conduction_band_in_HSE06_eV": 2.67}, {"transition": "(+4/0)", "above_valence_band_eV": {"HSE06": 0.92, "PBE0": 1.3, "r2SCAN": -0.14, "r2SCAN_in_the_large_cell": -0.15}, "below_conduction_band_in_HSE06_eV": 2.06}, {"transition": "(0/-1)", "above_valence_band_eV": {"HSE06": 2.04, "PBE0": 2.43, "r2SCAN": 1.19, "r2SCAN_in_the_large_cell": 1.18}, "below_conduction_band_in_HSE06_eV": 0.94}], "levels_of_metastable_charges_between": [{"transition": "(+4/+3)", "above_valence_band_eV": {"HSE06": 1.14, "r2SCAN": -0.07}, "below_conduction_band_in_HSE06_eV": 1.84}, {"transition": "(+3/+2)", "above_valence_band_eV": {"HSE06": 0.81, "r2SCAN": -0.12}, "below_conduction_band_in_HSE06_eV": 2.18}, {"transition": "(+2/+1)", "above_valence_band_eV": {"HSE06": 1.12}, "below_conduction_band_in_HSE06_eV": 1.86}, {"transition": "(+1/0)", "above_valence_band_eV": {"HSE06": 0.61}, "below_conduction_band_in_HSE06_eV": 2.37}], "parts_alone": {"Mg_Zn": {"stable_charges_in_HSE06": [0], "charge_transition_levels": []}, "N_O": {"stable_charges_in_HSE06": [5, 4, 0, -1], "charge_transition_levels": [{"transition": "(+5/+4)", "above_valence_band_eV": {"HSE06": 0.19, "PBE0": 0.57, "r2SCAN": -0.74, "r2SCAN_in_the_large_cell": -0.77}, "below_conduction_band_in_HSE06_eV": 2.79}, {"transition": "(+4/0)", "above_valence_band_eV": {"HSE06": 1.05, "PBE0": 1.43, "r2SCAN": -0.01, "r2SCAN_in_the_large_cell": -0.07}, "below_conduction_band_in_HSE06_eV": 1.94}, {"transition": "(0/-1)", "above_valence_band_eV": {"HSE06": 2.12, "PBE0": 2.51, "r2SCAN": 1.29, "r2SCAN_in_the_large_cell": 1.28}, "below_conduction_band_in_HSE06_eV": 0.86}], "levels_of_metastable_charges_between": [{"transition": "(+4/+3)", "above_valence_band_eV": {"HSE06": 1.47, "PBE0": 1.85, "r2SCAN": 0.23, "r2SCAN_in_the_large_cell": 0.19}, "below_conduction_band_in_HSE06_eV": 1.51}, {"transition": "(+3/+2)", "above_valence_band_eV": {"HSE06": 1.02, "PBE0": 1.41, "r2SCAN": 0.13, "r2SCAN_in_the_large_cell": -0.02}, "below_conduction_band_in_HSE06_eV": 1.96}, {"transition": "(+2/+1)", "above_valence_band_eV": {"HSE06": 1.25}, "below_conduction_band_in_HSE06_eV": 1.73}, {"transition": "(+1/0)", "above_valence_band_eV": {"HSE06": 0.44}, "below_conduction_band_in_HSE06_eV": 2.54}]}}, "states": [{"method": "HSE06", "charge": 5, "stable_for_fermi_levels_eV": [0.0, 0.31], "net_spin_μB": 0, "structure": "One N lies between the sites, with 3 O at 1.39 to 1.42 Å and 1 In at 2.35 Å. One Mg lies on a 5-fold site of Zn, with 5 O at 1.90 to 2.13 Å. A 4-fold site of O is empty, 2.10 Å from the N and 4.03 Å from the Mg. Those two atoms are 2.63 Å apart. Of the host's other atoms, these have drawn together: In–O from 3.27 to 2.19 Å. Of the host's other atoms, these have drawn apart: In–O from 2.17 to 2.84 Å.", "energy_eV": {"HSE06": 1573.722}, "of_which_Kumagai_Oba_correction_eV": 3.179, "nearest_atoms": ["N 0.05 -0.71 -0.45", "Mg 1.69 0.39 1.28", "O 1.27 -0.09 -0.66", "O 0.17 -2.09 -0.53", "O -0.21 -0.52 0.93", "O 1.65 2.29 1.35", "O 3.32 -0.60 1.44", "O 1.60 0.37 3.31", "Ga -1.89 0.40 1.36", "O -3.21 -0.56 0.63", "In -0.09 -0.61 -2.79", "In -3.57 -0.75 -1.87", "In -1.75 2.44 -2.07", "O -3.23 1.15 -2.78", "O -1.78 2.17 1.07", "Ga -0.05 -2.72 1.32", "O -1.85 -1.60 -2.90", "O -0.08 1.40 -3.04", "Ga 3.29 -0.60 3.62"], "next_state_found": {"method": "HSE06", "higher_by_eV": {"HSE06": 0.29}, "net_spin_μB": 0, "structure": "One N lies between the sites, with 2 O at 1.22 to 1.29 Å and 1 In at 2.53 Å. One Mg lies on a 5-fold site of Zn, with 5 O at 1.91 to 2.28 Å. A 4-fold site of O is empty, 1.90 Å from the N and 3.89 Å from the Mg. Those two atoms are 2.88 Å apart. Of the host's other atoms, these have drawn together: In–O from 3.38 to 2.41 Å and In–O from 3.27 to 2.28 Å."}}, {"method": "HSE06", "charge": 4, "stable_for_fermi_levels_eV": [0.31, 0.92], "net_spin_μB": 1, "structure": "One Mg lies on a 5-fold site of Zn, with 5 O at 1.94 to 2.25 Å. One N lies between the sites, with 2 O at 1.31 to 1.39 Å and 1 In at 2.35 Å. A 4-fold site of O is empty, 3.81 Å from the Mg and 1.83 Å from the N. Those two atoms are 3.02 Å apart. Of the host's other atoms, these have drawn together: In–O from 3.27 to 2.38 Å. Its largest moments, in μB, are 0.64 on N and 0.22 on O.", "energy_eV": {"HSE06": 1574.032}, "of_which_Kumagai_Oba_correction_eV": 2.03, "nearest_atoms": ["Mg 1.88 0.51 1.06", "N -0.39 -0.95 -0.31", "O -0.03 -2.21 -0.43", "O -0.07 -0.57 0.98", "O 1.89 2.40 1.46", "O 3.52 -0.45 1.45", "O 1.75 0.45 -0.94", "O 1.80 0.46 3.31", "Ga -1.67 0.50 1.53", "In 0.32 -0.36 -2.47", "In -3.27 -0.62 -1.89", "O -3.02 -0.46 0.92", "In -1.48 2.58 -2.01", "Ga 0.15 -2.68 1.50", "O -2.98 1.31 -2.73", "O -1.52 2.26 1.19", "O -1.46 -1.40 -2.80", "O 0.15 1.61 -3.02"], "next_state_found": {"method": "HSE06", "higher_by_eV": {"HSE06": 0.1}, "net_spin_μB": 1, "structure": "One N lies between the sites, with 2 O at 1.33 Å and 1 In at 2.12 Å. One Mg lies 0.33 Å from a 5-fold site of Zn, with 4 O at 1.92 to 1.99 Å. A 4-fold site of O is empty, 2.31 Å from the N and 2.32 Å from the Mg. Those two atoms are 3.25 Å apart. Of the host's other atoms, these have drawn together: Ga–In from 3.61 to 2.97 Å, Ga–In from 3.61 to 2.98 Å and In–O from 3.27 to 2.12 Å. Of the host's other atoms, these have drawn apart: O–In from 2.21 to 3.05 Å. Its largest moments, in μB, are 0.59 on N, 0.14 on O and 0.13 on O."}}, {"method": "HSE06", "charge": 3, "stable_for_fermi_levels_eV": null, "net_spin_μB": 2, "structure": "One Mg lies 0.56 Å from a 5-fold site of Zn, with 4 O at 1.87 to 2.05 Å and 1 N at 2.19 Å. One N lies between the sites, with 1 O at 1.26 Å, 1 Mg at 2.19 Å and 1 In at 2.39 Å. A 4-fold site of O is empty, 2.45 Å from the Mg and 1.12 Å from the N. Those two atoms are 2.19 Å apart. Of the host's other atoms, these have drawn together: In–O from 3.38 to 2.44 Å. Its largest moments, in μB, are 1.34 on N and 0.44 on O.", "energy_eV": {"HSE06": 1575.173}, "of_which_Kumagai_Oba_correction_eV": 1.05}, {"method": "HSE06", "charge": 2, "stable_for_fermi_levels_eV": null, "net_spin_μB": 1, "structure": "One O lies between the sites, with 1 N at 1.36 Å, 1 Mg at 1.99 Å, 1 In at 2.20 Å, 2 O at 2.74 to 2.77 Å and 1 Ga at 2.78 Å. One Mg lies 0.45 Å from a 5-fold site of Zn, with 4 O at 1.90 to 1.99 Å and 1 N at 2.07 Å. One N lies 0.58 Å from a 4-fold site of O, with 1 O at 1.36 Å, 1 Ga at 1.97 Å, 1 Mg at 2.07 Å and 1 Zn at 2.10 Å. A 4-fold site of O is empty, 1.22 Å from the O, 2.38 Å from the Mg and 2.56 Å from the N. Its largest moments, in μB, are 0.58 on N and 0.28 on O.", "energy_eV": {"HSE06": 1575.978}, "of_which_Kumagai_Oba_correction_eV": 0.48}, {"method": "HSE06", "charge": 1, "stable_for_fermi_levels_eV": null, "net_spin_μB": 0, "structure": "One O lies between the sites, with 1 N at 1.52 Å, 1 Mg at 1.95 Å and 1 In at 2.11 Å. One Mg lies 0.37 Å from a 5-fold site of Zn, with 4 O at 1.92 to 2.01 Å and 1 N at 2.02 Å. One N lies 0.37 Å from a 4-fold site of O, with 1 O at 1.52 Å, 2 Ga at 1.94 Å and 1 Mg at 2.02 Å. A 4-fold site of O is empty, 1.13 Å from the O, 2.33 Å from the Mg and 2.63 Å from the N.", "energy_eV": {"HSE06": 1577.1}, "of_which_Kumagai_Oba_correction_eV": 0.098}, {"method": "HSE06", "charge": 0, "stable_for_fermi_levels_eV": [0.92, 2.04], "net_spin_μB": 1, "structure": "One Mg lies on a 5-fold site of Zn, with 4 O at 1.94 to 1.98 Å and 1 N at 2.51 Å. One N lies on a 4-fold site of O, with 2 Ga at 1.92 Å, 1 Zn at 1.98 Å and 1 Mg at 2.51 Å. Those two atoms are 2.51 Å apart. Its largest moments, in μB, are 0.85 on N.", "energy_eV": {"HSE06": 1577.712}, "of_which_Kumagai_Oba_correction_eV": 0, "nearest_atoms": ["Mg -0.04 -0.02 -1.25", "N 0.04 0.02 1.25", "Ga 0.02 1.94 1.41", "Ga 1.69 -0.95 1.41", "O -0.05 -0.03 -3.19", "O 0.04 1.88 -0.81", "O 1.65 -0.91 -0.80", "O -1.74 -1.00 -0.95", "Zn -1.66 -0.96 1.45", "O 1.66 -0.95 3.36", "O 0.01 1.91 3.36", "O -1.63 -0.94 3.45"], "next_state_found": {"method": "HSE06", "higher_by_eV": {"HSE06": 0.08}, "net_spin_μB": 1, "structure": "One Mg lies on a 5-fold site of Zn, with 4 O at 1.96 to 2.22 Å and 1 N at 2.05 Å. One N lies on a 4-fold site of O, with 2 Ga at 1.91 Å, 1 Mg at 2.05 Å and 1 Zn at 2.47 Å. Those two atoms are 2.05 Å apart. Its largest moments, in μB, are 0.83 on N."}}, {"method": "HSE06", "charge": -1, "stable_for_fermi_levels_eV": [2.04, 2.98], "net_spin_μB": 0, "structure": "One Mg lies on a 5-fold site of Zn, with 4 O at 1.97 to 2.05 Å and 1 N at 2.13 Å. One N lies on a 4-fold site of O, with 2 Ga at 1.86 Å, 1 Zn at 1.93 Å and 1 Mg at 2.13 Å. Those two atoms are 2.13 Å apart.", "energy_eV": {"HSE06": 1579.753}, "of_which_Kumagai_Oba_correction_eV": 0.165, "nearest_atoms": ["Mg -0.03 -0.01 -1.07", "N 0.03 0.01 1.07", "Ga 1.59 -0.91 1.44", "Ga 0.01 1.84 1.43", "Zn -1.61 -0.93 1.47", "O 0.03 1.96 -0.98", "O 1.71 -0.95 -1.00", "O -1.78 -1.02 -1.02", "O -0.07 -0.04 -3.11", "O 1.67 -0.96 3.38", "O 0.00 1.92 3.38"], "next_state_found": {"method": "HSE06", "higher_by_eV": {"HSE06": 0.23}, "net_spin_μB": 0, "structure": "One N lies on a 4-fold site of O, with 2 Ga at 1.86 Å, 1 Mg at 2.00 Å and 1 Zn at 2.07 Å. One Mg lies on a 5-fold site of Zn, with 4 O at 1.98 to 2.28 Å and 1 N at 2.00 Å. Those two atoms are 2.00 Å apart."}}], "search": {"charges_tried": [-3, -2, -1, 0, 1, 2, 3, 4, 5, 6, 7], "r2SCAN_relaxations_in_the_small_cell": 668, "r2SCAN_relaxations_in_the_main_cell": 60, "HSE06_relaxations": 38}, "host_crystal": {"lattice": "relaxed in r²SCAN", "primitive_cell_Å": ["6.6339 0.0247 0.0277", "-1.6478 2.8541 0.0000", "1.6985 0.9806 8.6079"], "atoms_Å": ["Ga 1.6543 2.8578 0.0470", "In 1.6927 2.8800 5.5759", "Ga 0.0327 1.9216 2.4968", "O 1.6350 2.8467 2.2002", "O 0.0520 1.9327 0.3436", "O 6.6606 1.9428 4.4664", "O 5.0066 0.9878 6.7130", "Zn 1.6929 0.9774 8.5639", "In 5.0097 2.8923 5.5897", "Zn 3.3403 1.9285 2.5878", "O 5.0529 2.9173 2.3209", "O 3.2680 1.8868 0.2505", "O 3.3670 1.9440 4.5695", "O 1.6662 0.9620 6.5822"], "static_permittivity_in_r2SCAN_xx_yy_zz": [9.2, 9.1, 17.2], "supercells": {"small": {"atoms": 84, "nearest_image_Å": 9.9}, "main": {"atoms": 168, "nearest_image_Å": 13.2, "matrix": [[-2, -3, 1], [0, 3, -1], [-1, -3, -1]], "k_point": [0.147, 0.187, -0.292]}, "large": {"atoms": 336, "nearest_image_Å": 17.3}}}, "notes_on_the_results": {"notes_with_values_in_HSE06_unless_they_name_another_method": ["Mg_Zn–N_O(+5) has rearranged so that its parts' sites are 3.81 Å apart, against 1.98 Å for the nearest such sites, so its binding and levels aren't those of a plain pair on nearest sites.", "Mg_Zn–N_O(+5) has a charge correction of 3.2 eV, so its energy is less sure.", "Mg_Zn–N_O(+5) fits a point charge poorly, so its correction may be off by 0.3 eV, by a rough estimate.", "Mg_Zn–N_O(+4) has rearranged so that its parts' sites are 3.81 Å apart, against 1.98 Å for the nearest such sites, so its binding and levels aren't those of a plain pair on nearest sites. One on neighbouring sites was 0.10 eV higher.", "Mg_Zn–N_O(+4) fits a point charge poorly, so its correction may be off by 0.2 eV, by a rough estimate.", "N_O(+5) moves, in r²SCAN, by +0.27 eV in the large cell, so its energy isn't converged with the size.", "N_O(+5) has a charge correction of 3.1 eV, so its energy is less sure.", "N_O(+5) fits a point charge poorly, so its correction may be off by 0.3 eV, by a rough estimate.", "N_O(+4) moves, in r²SCAN, by +0.24 eV in the large cell, so its energy isn't converged with the size.", "N_O(+4) fits a point charge poorly, so its correction may be off by 0.2 eV, by a rough estimate."]}, "run_times": ["search of many r²SCAN relaxations, four at a time, in the small cell, 13 runs (84 atoms): 747 to 3,898 s each on 16 vCPUs (AMD EPYC).", "r²SCAN relaxation, in the main cell, 66 runs: 58 to 441 s each on 8 vCPUs (AMD EPYC, Intel Xeon).", "HSE06 band edges, in the primitive cell (14 atoms): 20 s on 32 vCPUs (AMD EPYC).", "r²SCAN band edges, in the primitive cell, 2 runs (14 atoms): 8 to 75 s each on 32 vCPUs (AMD EPYC).", "HSE06 relaxation, in the main cell, 39 runs: 7 to 32 s each on one H100.", "r²SCAN relaxation, in the large cell: 64 s on 32 vCPUs (AMD EPYC).", "r²SCAN relaxation, in the large cell, 4 runs: 7 to 13 s each on one H100.", "PBE0 relaxation, in the main cell, 5 runs: 7 to 11 s each on one H100.", "PBE0 band edges, in the primitive cell (14 atoms): 19 s on 32 vCPUs (AMD EPYC)."]}